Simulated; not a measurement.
{"formula": "TlCuHfSe3", "space_group": "Cmcm", "property": "Seebeck coefficient against doping and temperature", "of": {"carriers": "electrons"}, "method": {"name": "Boltzmann equation at a constant relaxation time, on r²SCAN's bands with spin–orbit coupling", "program": "The DFT code and BoltzTraP2 26.3.1", "known_error": "In our tests on 18 doped crystals with gaps under 1 eV in r²SCAN, it missed 76 measured coefficients by 24 μV/K in the median, and nine in ten by under 100. Our checks add no k-points between the lines that a note describes, so a value can occasionally be off by several times what they show, above all where many bands cross near an edge, as in a supercell."}, "notes": ["Each mass is that of one parabolic band with as many electrons and the same conductivity or Seebeck coefficient. Those are of the electrons alone, and count the undoped crystal's own among them.", "While one sign of carrier conducts, the coefficient depends on how the relaxation time changes with energy, and not on its length. The second set of values has scattering in proportion to the density of states, which in doped crystals missed measurements by more, nearly always falling short, and sometimes had the wrong sign.", "The highest power factor is sought among the dopings of 10¹⁷ to 10²¹ per cm³ that give the coefficient the carriers' own sign, and leave the Fermi level within 0.5 eV of the gap.", "Doping only moves the Fermi level in the static crystal's bands, which is crude at 10²¹ per cm³. Phonon drag and polarons are left out, and whether the crystal can be so doped or so heated isn't calculated.", "The remaining notes are on the crystal's structure and ground state.", "r²SCAN puts Cu's and Ag's filled d levels too high, so such a compound's gap is typically 0.6 to 1.1 eV too narrow, and can close."], "caution": "Some of these results are doubtful; see the notes after them.", "structure": {"cell": {"a": 3.848, "b": 14.698, "c": 10.142}, "sites": [["Tl", "4c", 0, 0.2516, 0.25], ["Cu", "4c", 0, 0.5375, 0.25], ["Hf", "4a", 0, 0, 0], ["Se", "4c", 0, 0.9355, 0.25], ["Se", "8f", 0, 0.3758, 0.549]], "relaxed_in": "r²SCAN", "starting_structure": "a calculated one from the Materials Project"}, "values": {"net_doping_per_cm3": [1e+18, 1e+19, 1e+20, 1e+21], "seebeck_coefficient_microvolt_per_K": {"300 K": [-578, -385, -219, -66], "600 K": [-642, -491, -297, -110], "900 K": [-101, -435, -332, -139]}, "seebeck_coefficient_with_scattering_by_density_of_states_microvolt_per_K": {"300 K": [-445, -252, -104, -55], "600 K": [-497, -400, -220, -88], "900 K": [198, -248, -278, -113]}, "seebeck_coefficient_by_axis_microvolt_per_K": {"a": {"300 K": [-590, -397, -226, -64], "600 K": [-654, -494, -298, -108], "900 K": [-172, -453, -332, -137]}, "b": {"300 K": [-500, -307, -158, -106], "600 K": [-685, -493, -311, -166], "900 K": [-580, -556, -378, -194]}, "c": {"300 K": [-506, -312, -152, -74], "600 K": [-436, -443, -258, -97], "900 K": [365, -95, -300, -123]}}, "conductivity_over_relaxation_time_1e18_per_ohm_m_s": {"300 K": [0.043, 0.43, 4.2, 39], "600 K": [0.042, 0.4, 4.0, 36], "900 K": [0.23, 0.43, 3.6, 33]}, "conductivity_over_relaxation_time_by_axis_1e18_per_ohm_m_s": {"a": {"300 K": [0.11, 1.1, 11, 110], "600 K": [0.11, 1.1, 11, 100], "900 K": [0.57, 1.1, 9.9, 90]}, "b": {"300 K": [0.0071, 0.067, 0.48, 3.5], "600 K": [0.0046, 0.045, 0.42, 4.4], "900 K": [0.017, 0.049, 0.45, 4.9]}, "c": {"300 K": [0.011, 0.11, 0.82, 4.6], "600 K": [0.0075, 0.063, 0.58, 4.3], "900 K": [0.1, 0.08, 0.47, 3.7]}}, "undoped_seebeck_coefficient_microvolt_per_K": {"300 K": null, "600 K": 9, "900 K": -17}, "undoped_seebeck_coefficient_with_scattering_by_density_of_states_microvolt_per_K": {"300 K": 261, "600 K": 329, "900 K": 253}, "undoped_seebeck_coefficient_by_axis_microvolt_per_K": {"a": {"300 K": null, "600 K": -83, "900 K": -91}, "b": {"300 K": -1095, "600 K": -742, "900 K": -564}, "c": {"300 K": 780, "600 K": 519, "900 K": 397}}, "undoped_conductivity_over_relaxation_time_1e18_per_ohm_m_s": {"300 K": 6e-06, "600 K": 0.014, "900 K": 0.23}, "undoped_conductivity_over_relaxation_time_by_axis_1e18_per_ohm_m_s": {"a": {"300 K": 1.4e-05, "600 K": 0.035, "900 K": 0.55}, "b": {"300 K": 4.8e-07, "600 K": 0.00078, "900 K": 0.014}, "c": {"300 K": 3.4e-06, "600 K": 0.0073, "900 K": 0.12}}, "undoped_carriers_of_each_sign_per_cm3": {"300 K": 62000000000000.0, "600 K": 1.6e+17, "900 K": 2.9e+18}, "fermi_level_above_the_conduction_band_bottom_eV": {"300 K": [-0.09, -0.03, 0.04, 0.17], "600 K": [-0.26, -0.14, -0.02, 0.15], "900 K": [-0.36, -0.27, -0.09, 0.13]}, "conductivity_mass_in_electron_masses": {"300 K": [0.65, 0.65, 0.66, 0.72], "600 K": [0.7, 0.71, 0.71, 0.78], "900 K": [0.77, 0.78, 0.78, 0.86]}, "seebeck_mass_in_electron_masses": {"300 K": [1.9, 2.0, 2.4, 2.3], "600 K": [2.3, 2.3, 2.3, 2.0], "900 K": [2.1, 2.1, 2.1, 1.8]}, "highest_power_factor_over_relaxation_time_1e10_W_per_m_K2_s": {"300 K": 28, "600 K": 52, "900 K": 68}, "doping_at_that_power_factor_per_cm3": {"300 K": 3e+20, "600 K": 5e+20, "900 K": 6e+20}, "seebeck_coefficient_at_that_power_factor_microvolt_per_K": {"300 K": -139, "600 K": -168, "900 K": -178}, "gap_of_these_bands_eV": 0.68}, "ground_state": {"method": "r²SCAN", "program": "dft", "energy_above_hull_meV_per_atom": 0, "magnetic_order": "none"}, "notes_on_the_results": {"notes": ["The undoped crystal's own electrons and holes change the coefficient by 10 μV/K or more up to 10¹⁸ per cm³ at 600 K and up to 10¹⁹ at 900 K, and the second set's often at heavier doping and lower temperature too. Those values hang on the gap, and on giving electrons and holes the same relaxation time. r²SCAN usually makes a gap too narrow. HSE06 gives these bands a gap of 1.19 eV.", "The bands have a gap of 0.68 eV, against a gap of 0.71 eV without spin–orbit coupling.", "Within 0.3 eV of their bottom, the conduction bands have minima at Γ (one valley), at the zone-boundary point k = (0, 1, 0.5) (one valley, 0.10 eV higher) and at a point near k = (0.42, 1, 0) (2 valleys, 0.14 eV higher). Here k is in the reciprocal axes of the conventional cell. Valleys with a barrier of under 15 meV between them count as one. Where two bands cross, the interpolation can make the crossing look like a valley.", "The sums count the calculated bands' states within 1.2 eV of the band edges, with BoltzTraP2's limit on the Fermi function's argument (fd._FD_XMAX) set to 60. For the second set, our script finds the mean squared velocity at each energy in bins of 0.005 meV, on up to eight randomly shifted k-meshes.", "BoltzTraP2 interpolated the bands from 533 k-points that symmetry leaves distinct, and misses further points near the edges by about 1 meV. The crystal's lattice planes lie up to 10.1 Å apart, so each k-point near a band edge was put on a line of 12 across the zone, at right angles to those planes. As a check, the sums were repeated with lines of half as many, and with a Fourier series that is smoother from one line to the next, each time with other random shifts. That changes the given tables of Seebeck coefficients and conductivities by 5% or less, with a coefficient's size taken as at least 86 μV/K and at most 500. Any that it changes by over 5%, or doesn't give, is null, as is an axis's coefficient wherever its conductivity is. So is any mass or power factor that rests on one, or itself changes by over 10%, or whose best doping isn't settled.", "The undoped values hang on the gap, and the coefficient above all on the assumption that electrons and holes have the same relaxation time. At 900 K the two sets disagree even in its sign, so the bands alone don't settle it. At 300 K they hold only for a perfect crystal, since a real one's defects can outnumber so few carriers.", "The values without an axis are for grains of all orientations side by side. It can conduct under 5% as well along b and along c as it does at best, so the coefficient there is of little use, and a few carriers of the other sign can set it."]}, "run_times": {"this_property": ["r²SCAN+SOC single point with band energies, 3 runs (12 atoms, 81 k-points): from 26 s (bands at 34 k-points) to 51 s (bands at 140 k-points) on 16 vCPUs (AMD EPYC), summing to 2.0 min.", "r²SCAN+SOC single point with band energies, 2 runs (12 atoms, 81 k-points): 77 s (bands at 146 k-points) and 3.9 min (bands at 145 k-points) on 16 vCPUs (Intel Xeon).", "BoltzTraP2, band interpolation and Boltzmann transport, 3 runs (12 atoms, 11 bands): from 9 s (389 irreducible k-points) to 10 s (533 irreducible k-points) on 4 vCPUs (Intel Xeon), summing to 28 s.", "BoltzTraP2, band interpolation and search for valleys (12 atoms, 11 bands, 248 irreducible k-points): 2 s on 4 vCPUs (Intel Xeon).", "Together these used 2.0 vCPU-hours."]}}